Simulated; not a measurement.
{"formula": "KAgSeF6", "space_group": "P312", "property": "band gap", "method": {"name": "HSE06, without phonons or spin–orbit coupling, but for the values that name the coupling", "program": "dft"}, "notes": ["The change that spin–orbit coupling makes to the gap is from HSE06 made self-consistent with it."], "structure": {"cell": {"a": 5.989, "c": 5.153}, "sites": [["K", "1a", 0, 0, 0], ["Ag", "1d", "1/3", "2/3", 0.5], ["Se", "1f", "2/3", "1/3", 0.5], ["F", "6l", 0.399, 0.0602, 0.7104]], "relaxed_in": "r²SCAN", "starting_structure": "a calculated one from the Alexandria database"}, "values": {"band_gap_eV": 5.41, "gap_type": "indirect", "valence_top_at": "L", "conduction_bottom_at": "A", "least_direct_gap_eV": 5.54, "least_direct_gap_at": "A", "band_gap_with_spin_orbit_eV": 5.33, "least_direct_gap_with_spin_orbit_eV": 5.38}, "ground_state": {"method": "r²SCAN", "program": "dft", "energy_above_hull_meV_per_atom": 101, "band_gap_eV": 4.1, "magnetic_order": "none"}, "notes_on_the_results": {"on_the_method": {"known_error": "In our tests on ten ionic halides to which it gave 4 to 6 eV, HSE06 was 1.1 to 2.6 eV narrower than the measured band gap."}}, "run_times": {"this_property": ["HSE06 single point with band energies (9 atoms, 4×4×4 k-mesh, bands at 3 k-points): 43 s on 16 vCPUs (Intel Xeon).", "r²SCAN+SOC single point with band energies (9 atoms, 4×4×4 k-mesh, with a search for the band edges over many further k-points): 12 s on 16 vCPUs (Intel Xeon).", "HSE06+SOC single point (9 atoms, 4×4×4 k-mesh): 1.7 min on 16 vCPUs (Intel Xeon).", "Together these used 42 vCPU-minutes."]}}